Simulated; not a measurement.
{"series": "The slip by 1/2[1 -1 1] on (1 1 0) in bcc Fe, by normal strain", "what_changes": "the normal strain", "about": "These values are gathered from the members' own records, and the series may have further members that aren't given here. A pair of members is compared in the methods that have both. The methods disagree on it if two put it in opposite orders, each by more than any stated margin, and it's otherwise too close to tell if one is within that margin. Signs are counted likewise. A percentage is null where the mean size is within the margin. Agreement between methods doesn't show that they're right.", "quantities": [{"quantity": "the highest energy on the straight path, in mJ/m²", "methods_and_checks": [{"for": ["−3% of normal strain", "+3% of normal strain"], "about": "The strain lies along the normal, with the plane's lattice held. The energy of slip hasn't been checked against measurements. The effect of strain or of carriers hasn't been checked against measurements."}, {"for": ["none"], "about": "The energy of slip hasn't been checked against measurements."}], "members": [{"member": "−3% of normal strain"}, {"member": "none"}, {"member": "+3% of normal strain"}]}]}